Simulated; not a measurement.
{"formula": "La5PdIn2", "space_group": "Pbam", "property": "electric field gradients and quadrupole couplings", "method": {"name": "r²SCAN", "program": "our DFT code", "known_error": "In our tests on 74 crystals, 83 quadrupole couplings of various elements lay typically 10% from the measured ones, and within 25% four times in five, though small ones can be far off."}, "notes": ["The gradients are for atoms at rest. Vzz is the tensor's principal value of largest size. A coupling is the size of eQVzz/h, for the isotope's tabulated quadrupole moment Q (Stone, IAEA, INDC(NDS)-0833, 2021). A site's number counts its element's sites in the structure's order.", "Spin–orbit coupling is left out, which can move the gradients at and beside In. In our tests it moved some heavy elements' by next to nothing, and Bi's in Bi₂Se₃ by over half.", "The gradient at Pd is what is left of large parts that cancel. In our repeats of gradients over 0.3 × 10²¹ V/m² that passed our other checks, our DFT code's and VASP's sizes differed by over a quarter at 3 of 36 sites of Pd and 12 of 55 of Pt.", "At La1, La2, La3 and Pd, a coarser mesh of k-points may change the gradient by up to a quarter, or by 0.04 × 10²¹ V/m² where it is small."], "structure": {"cell": {"a": 7.528, "b": 13.227, "c": 5.138}, "sites": [["La", "2a", 0, 0, 0], ["La", "4g", 0.1209, 0.2904, 0], ["La", "4h", 0.1778, 0.5808, 0.5], ["Pd", "2c", 0, 0.5, 0], ["In", "4h", 0.1042, 0.8402, 0.5]], "relaxed_in": "r²SCAN", "starting_structure": "a calculated one from the Alexandria database"}, "values": {"sites": {"La1": {"Vzz_1e21_V_per_m2": 13.7, "asymmetry": 0.41, "isotope": "139La", "quadrupole_coupling_size_MHz": 68.1, "highest_NQR_line_MHz": 14.3}, "La2": {"Vzz_1e21_V_per_m2": 12.6, "asymmetry": 0.29, "isotope": "139La", "quadrupole_coupling_size_MHz": 62.9, "highest_NQR_line_MHz": 13.4}, "La3": {"Vzz_1e21_V_per_m2": 8.0, "asymmetry": 0.71, "isotope": "139La", "quadrupole_coupling_size_MHz": 39.9, "highest_NQR_line_MHz": 8.09}, "Pd": {"Vzz_1e21_V_per_m2": 11.9, "asymmetry": 0.5, "isotope": "105Pd", "quadrupole_coupling_size_MHz": 190, "highest_NQR_line_MHz": 54.5}, "In": {"Vzz_1e21_V_per_m2": 6.95, "asymmetry": 0.22, "Vzz_axis": "at 59° to its shortest bond (to La)", "isotope": "115In", "quadrupole_coupling_size_MHz": 130, "highest_NQR_line_MHz": 21.5}}}, "ground_state": {"method": "r²SCAN", "program": "our DFT code", "energy_above_hull_meV_per_atom": 31, "magnetic_order": "none"}, "notes_on_the_results": {"notes": ["By Löwdin's projections, In's p orbital along the axis of Vzz holds 0.79 electrons, and the two across it 0.83 each on average. These counts move charge from anions to cations, so they compare only between sites with like neighbours, and to about 0.03 electron. In our tests an imbalance of under 0.2 electron followed the gradient poorly."]}, "run_times": {"this_property": ["Our DFT code, r²SCAN single point with electric field gradients, 2 runs (16 atoms): 22 s (180 k-points) and 34 s (392 k-points) on 16 vCPUs (AMD EPYC).", "Our DFT code, r²SCAN single point (16 atoms, 180 k-points): 36 s on 16 vCPUs (AMD EPYC).", "Together these used 25 vCPU-minutes."]}}